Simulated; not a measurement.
{"formula": "La2AgAlS5", "space_group": "Cmc2_1", "property": "infrared spectrum", "method": {"name": "r²SCAN, from the harmonic vibrations at Γ and the Born charges", "program": "dft", "known_error": "In our tests of r²SCAN on 200 measured infrared and Raman lines of 41 crystals, half of the frequencies were within 1.6% and nine in ten within 7%, soft ones worst, but no intensity was compared with a measurement."}, "notes": ["By symmetry, the optical modes are 9A2, seen in Raman spectra alone; and 17A1 + 8B1 + 17B2, seen in both Raman and infrared spectra.", "Only a few kinds of bond are examined in naming a mode's motion, so it may also stretch others.", "The lines are at their harmonic, transverse frequencies. Stability away from Γ wasn't calculated. Intensities are areas, averaged over directions and for a mole of the formula as it's written. A relative one has the largest as 100, and is null where symmetry forbids the line. Brackets give the direction of the field that is absorbed. Only the main shares of the kinetic energy are given.", "The remaining notes are on the crystal's structure and ground state.", "r²SCAN puts Cu's and Ag's filled d levels too high, so such a compound's gap is typically 0.6 to 1.1 eV too narrow, and can close."], "caution": "Some of these results are doubtful; see the notes after them.", "values": {"infrared_active_lines": 42, "strongest_line_cm-1": 205, "its_intensity_km_per_mol": 752, "total_intensity_km_per_mol": 4678, "highest_polar_longitudinal_frequency_cm-1": 475, "lines": [{"frequency_cm-1": 40, "symmetry": "B2 (∥ b)", "relative_intensity": 0, "raman_active": true, "kinetic_energy": "Ag 74%, La 20%"}, {"frequency_cm-1": 42, "symmetry": "A1 (∥ c)", "relative_intensity": 0, "raman_active": true, "kinetic_energy": "La 70%"}, {"frequency_cm-1": 46, "symmetry": "A2", "relative_intensity": null, "raman_active": true, "kinetic_energy": "Ag 80%"}, {"frequency_cm-1": 53, "symmetry": "A1 (∥ c)", "relative_intensity": 0, "raman_active": true, "kinetic_energy": "Ag 69%, S 20%"}, {"frequency_cm-1": 57, "symmetry": "B1 (∥ a)", "relative_intensity": 0, "raman_active": true, "kinetic_energy": "Ag 76%, La 16%"}, {"frequency_cm-1": 62, "symmetry": "A1 (∥ c)", "relative_intensity": 2, "raman_active": true, "kinetic_energy": "Ag 63%, La 23%"}, {"frequency_cm-1": 68, "symmetry": "A2", "relative_intensity": null, "raman_active": true, "kinetic_energy": "La 81%, S 17%"}, {"frequency_cm-1": 71, "symmetry": "B2 (∥ b)", "relative_intensity": 4, "raman_active": true, "kinetic_energy": "La 52%, Ag 39%"}, {"frequency_cm-1": 78, "symmetry": "B2 (∥ b)", "relative_intensity": 0, "raman_active": true, "kinetic_energy": "La 50%, Ag 38%"}, {"frequency_cm-1": 80, "symmetry": "A2", "relative_intensity": null, "raman_active": true, "kinetic_energy": "La 77%, Ag 17%"}, {"frequency_cm-1": 85, "symmetry": "B1 (∥ a)", "relative_intensity": 0, "raman_active": true, "kinetic_energy": "La 90%"}, {"frequency_cm-1": 97, "symmetry": "B2 (∥ b)", "relative_intensity": 22, "raman_active": true, "kinetic_energy": "S 54%, La 21%, Al 18%"}, {"frequency_cm-1": 99, "symmetry": "A1 (∥ c)", "relative_intensity": 3, "raman_active": true, "kinetic_energy": "S 41%, Al 25%, La 20%"}, {"frequency_cm-1": 108, "symmetry": "A1 (∥ c)", "relative_intensity": 6, "raman_active": true, "kinetic_energy": "La 61%, S 31%"}, {"frequency_cm-1": 110, "symmetry": "B2 (∥ b)", "relative_intensity": 1, "raman_active": true, "kinetic_energy": "La 84%"}, {"frequency_cm-1": 114, "symmetry": "A1 (∥ c)", "relative_intensity": 9, "raman_active": true, "kinetic_energy": "La 62%, S 25%"}, {"frequency_cm-1": 120, "symmetry": "B1 (∥ a)", "relative_intensity": 20, "raman_active": true, "kinetic_energy": "S 44%, Al 30%, La 26%"}, {"frequency_cm-1": 123, "symmetry": "B2 (∥ b)", "relative_intensity": 0, "raman_active": true, "kinetic_energy": "La 64%, S 22%"}, {"frequency_cm-1": 124, "symmetry": "A2", "relative_intensity": null, "raman_active": true, "kinetic_energy": "S 68%, Al 24%"}, {"frequency_cm-1": 137, "symmetry": "A1 (∥ c)", "relative_intensity": 6, "raman_active": true, "kinetic_energy": "La 73%, S 20%"}, {"frequency_cm-1": 142, "symmetry": "B1 (∥ a)", "relative_intensity": 11, "raman_active": true, "kinetic_energy": "S 93%"}, {"frequency_cm-1": 149, "symmetry": "A2", "relative_intensity": null, "raman_active": true, "kinetic_energy": "S 78%, Al 20%"}, {"frequency_cm-1": 151, "symmetry": "B2 (∥ b)", "relative_intensity": 3, "raman_active": true, "kinetic_energy": "S 69%, Al 20%"}, {"frequency_cm-1": 152, "symmetry": "A1 (∥ c)", "relative_intensity": 5, "raman_active": true, "kinetic_energy": "S 92%"}, {"frequency_cm-1": 170, "symmetry": "B2 (∥ b)", "relative_intensity": 14, "raman_active": true, "kinetic_energy": "S 67%, Al 18%"}, {"frequency_cm-1": 177, "symmetry": "A1 (∥ c)", "relative_intensity": 7, "raman_active": true, "kinetic_energy": "S 86%"}, {"frequency_cm-1": 183, "symmetry": "A2", "relative_intensity": null, "raman_active": true, "kinetic_energy": "S 90%"}, {"frequency_cm-1": 183, "symmetry": "B2 (∥ b)", "relative_intensity": 27, "raman_active": true, "kinetic_energy": "S 90%"}, {"frequency_cm-1": 189, "symmetry": "B1 (∥ a)", "relative_intensity": 10, "raman_active": true, "kinetic_energy": "S 96%"}, {"frequency_cm-1": 193, "symmetry": "A2", "relative_intensity": null, "raman_active": true, "kinetic_energy": "S 92%"}, {"frequency_cm-1": 194, "symmetry": "B1 (∥ a)", "relative_intensity": 87, "raman_active": true, "kinetic_energy": "S 83%"}, {"frequency_cm-1": 205, "symmetry": "A1 (∥ c)", "relative_intensity": 100, "raman_active": true, "kinetic_energy": "S 87%"}, {"frequency_cm-1": 208, "symmetry": "B2 (∥ b)", "relative_intensity": 43, "raman_active": true, "kinetic_energy": "S 88%"}, {"frequency_cm-1": 219, "symmetry": "A1 (∥ c)", "relative_intensity": 2, "raman_active": true, "kinetic_energy": "S 87%"}, {"frequency_cm-1": 224, "symmetry": "B1 (∥ a)", "relative_intensity": 36, "raman_active": true, "kinetic_energy": "S 93%"}, {"frequency_cm-1": 225, "symmetry": "A2", "relative_intensity": null, "raman_active": true, "kinetic_energy": "S 92%"}, {"frequency_cm-1": 228, "symmetry": "B2 (∥ b)", "relative_intensity": 3, "raman_active": true, "kinetic_energy": "S 91%"}, {"frequency_cm-1": 236, "symmetry": "A1 (∥ c)", "relative_intensity": 1, "raman_active": true, "kinetic_energy": "S 93%"}, {"frequency_cm-1": 250, "symmetry": "B2 (∥ b)", "relative_intensity": 2, "raman_active": true, "kinetic_energy": "S 97%"}, {"frequency_cm-1": 270, "symmetry": "A1 (∥ c)", "relative_intensity": 0, "raman_active": true, "kinetic_energy": "S 96%"}, {"frequency_cm-1": 275, "symmetry": "B2 (∥ b)", "relative_intensity": 2, "raman_active": true, "kinetic_energy": "S 95%"}, {"frequency_cm-1": 294, "symmetry": "B2 (∥ b)", "relative_intensity": 5, "raman_active": true, "kinetic_energy": "S 90%"}, {"frequency_cm-1": 295, "symmetry": "A1 (∥ c)", "relative_intensity": 2, "raman_active": true, "kinetic_energy": "S 97%"}, {"frequency_cm-1": 321, "symmetry": "B2 (∥ b)", "relative_intensity": 2, "raman_active": true, "kinetic_energy": "S 93%"}, {"frequency_cm-1": 324, "symmetry": "A1 (∥ c)", "relative_intensity": 8, "raman_active": true, "kinetic_energy": "S 89%"}, {"frequency_cm-1": 378, "symmetry": "A2", "relative_intensity": null, "raman_active": true, "kinetic_energy": "S 50%, Al 50%", "motion": "stretches Al–S"}, {"frequency_cm-1": 380, "symmetry": "B1 (∥ a)", "relative_intensity": 61, "raman_active": true, "kinetic_energy": "Al 51%, S 49%", "motion": "stretches Al–S"}, {"frequency_cm-1": 402, "symmetry": "A1 (∥ c)", "relative_intensity": 14, "raman_active": true, "kinetic_energy": "Al 52%, S 47%", "motion": "stretches Al–S"}, {"frequency_cm-1": 402, "symmetry": "B2 (∥ b)", "relative_intensity": 54, "raman_active": true, "kinetic_energy": "Al 52%, S 48%", "motion": "stretches Al–S"}, {"frequency_cm-1": 450, "symmetry": "A1 (∥ c)", "relative_intensity": 41, "raman_active": true, "kinetic_energy": "Al 64%, S 36%", "motion": "stretches Al–S"}, {"frequency_cm-1": 472, "symmetry": "B2 (∥ b)", "relative_intensity": 6, "raman_active": true, "kinetic_energy": "Al 62%, S 37%", "motion": "stretches Al–S"}]}, "structure": {"cell": {"a": 3.964, "b": 17.473, "c": 11.483}, "sites": [["Ag", "4a", 0, 0.2247, 0], ["La", "4a", 0, 0.1217, 0.3403], ["La", "4a", 0, 0.1279, 0.7221], ["Al", "4a", 0, 0.4332, 0.5742], ["S", "4a", 0, 0.0417, 0.9756], ["S", "4a", 0, 0.293, 0.3481], ["S", "4a", 0, 0.3189, 0.6644], ["S", "4a", 0, 0.3673, 0.0259], ["S", "4a", 0, 0.4975, 0.7458]], "relaxed_in": "r²SCAN", "starting_structure": "a calculated one from the Alexandria database"}, "ground_state": {"method": "r²SCAN", "program": "dft", "energy_above_hull_meV_per_atom": 48, "magnetic_order": "none"}, "notes_on_the_results": {"notes": ["The second strongest line, at 194 cm⁻¹, is 87% as strong as the strongest, so a small error could make them change places.", "The Born charges, as means over directions and each element's atoms, are 1.13 for Ag, 4.33 for La, 2.77 for Al and −2.51 for S. A line's dipole needn't follow from the mean Born charges, since their principal values run from −3.56 to −1.65 for S."]}, "run_times": {"this_property": ["r²SCAN DFPT Γ-point phonons, permittivity and Born charges with their ground state (18 atoms, 40 k-points, further k-points of its own for the field's response): 72 s on 16 vCPUs (AMD EPYC)."]}}